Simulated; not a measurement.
{"formula": "Tl3BiCl6", "space_group": "P4_2/m", "property": "surface energy and band edges", "of": {"face": "(1 0 1)", "termination": "half a plane of Tl, with Cl at 0.21 Å and Tl at 0.47 Å beneath it as cut"}, "method": {"name": "r²SCAN+rVV10 on a slab, with HSE06 for the band edges that are marked so", "program": "dft", "known_error": "In our tests on ten faces, ionisation energies were on average 0.4 eV off in HSE06 and 0.8 in r²SCAN, and up to 1.1 and 1.7 too low (MgO), and seven faces' affinities 0.3 and 0.4 eV off on average, and up to 0.9 and 1.2; the surface energy is untested."}, "notes": ["The cut leaves half of one plane on each side, and a face that ends in a whole plane can have very different values.", "The slab is bare and stoichiometric. A learned potential (PET-OMat) chose its cut and starting positions, from which r²SCAN+rVV10 relaxed it, with its middle held. A reconstruction may have been missed.", "The remaining notes are on the crystal's structure and ground state.", "Without spin–orbit coupling, the gap in r²SCAN+rVV10 of a compound of Pb, Bi or Po can be far wider than the real one, as it is in PbTe and Bi₂Te₃.", "With spin–orbit coupling a gap in r²SCAN+rVV10 is usually too narrow, so it needn't be nearer the real one than the gap without."], "caution": "Some of these results are doubtful; see the notes after them.", "values": {"surface_energy_J_per_m2": 0.22, "ionisation_energy_eV": 6.45, "electron_affinity_eV": 3.34, "ionisation_energy_hse06_eV": 6.71, "electron_affinity_hse06_eV": 3.19, "gap_at_face_eV": 3.11, "tensile_surface_stress_averaged_over_directions_N_per_m": 0.1, "outer_atoms_move_out_from_slab_middle_A": {"Tl": -0.11}}, "structure": {"cell": {"a": 8.875, "c": 7.368}, "sites": [["Tl", "2a", 0, 0, 0], ["Tl", "4j", 0.4166, 0.2327, 0], ["Bi", "2c", 0, 0.5, 0], ["Cl", "4j", 0.2982, 0.5659, 0], ["Cl", "8k", 0.0676, 0.294, 0.2573]], "relaxed_in": "r²SCAN+rVV10", "starting_structure": "a calculated one from the Materials Project", "slab": {"atoms": 120, "thickness_A": 17.0, "surface_cell": {"a": 11.54, "b": 17.75, "gamma": 90.0}}}, "ground_state": {"method": "r²SCAN+rVV10", "program": "dft", "energy_above_hull_meV_per_atom": 11, "magnetic_order": "none"}, "notes_on_the_results": {"notes": ["The cut breaks 15.6 Tl–Cl (3.10 to 3.46 Å) bonds per nm², besides 3.9 Tl–Cl (3.73 Å) contacts, for the two new faces together.", "The values leave out spin–orbit coupling, which takes the crystal's gap from 3.11 to 2.44 eV, and can move both band edges.", "Another cut of this face, which the learned potential puts about as low or lower, wasn't calculated to the end or failed a check."]}, "run_times": {"this_property": ["The learned potential PET-OMat, first guess at the structure, which DFT may not use (20 atoms): 11 s on 4 vCPUs (AMD EPYC).", "The learned potential PET-OMat, screening and relaxations of candidate slabs, 3 runs (at most 128 atoms): from 97 s (1 face) to 12 min (13 faces) on 16 vCPUs (AMD EPYC), summing to 17 min.", "r²SCAN+rVV10 single point, 14 runs: from 9 s (40 atoms, 16 k-points) to 1.8 min (120 atoms, 4 k-points, cell with vacuum) on 16 vCPUs (AMD EPYC), summing to 8.1 min.", "r²SCAN+rVV10 single point, 4 runs: from 12 s (20 atoms, 24 k-points) to 23 s (40 atoms, 4 k-points, cell with vacuum) on 4 vCPUs (AMD EPYC), summing to 70 s.", "r²SCAN+rVV10 relaxation in a fixed cell, 9 runs (cell with vacuum): from 25 s (40 atoms, 4 k-points, 6 steps) to 4.4 min (120 atoms, 4 k-points, 9 steps) on 16 vCPUs (AMD EPYC), summing to 12 min.", "r²SCAN+rVV10 single point with band energies, 4 runs (cell with vacuum): from 47 s (60 atoms, 9 k-points, bands at 11 k-points) to 4.6 min (120 atoms, 4 k-points, bands at 12 k-points) on 16 vCPUs (AMD EPYC), summing to 9.9 min.", "r²SCAN+rVV10 single point with band energies (20 atoms, 3×3×3 k-mesh, bands at 1 k-point): 11 s on 4 vCPUs (AMD EPYC).", "HSE06 single point with band energies (20 atoms, 3×3×3 k-mesh, bands at 3 k-points): 24 s on 16 vCPUs (AMD EPYC).", "HSE06 single point, 4 runs (cell with vacuum): from 31 s (40 atoms, 2 k-points) to 3.3 min (80 atoms, 2 k-points) on 16 vCPUs (AMD EPYC), summing to 6.1 min.", "Together these used 14 vCPU-hours.", "These runs were for 5 cuts of its faces together."]}}